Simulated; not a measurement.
{"formula": "BaTbAgS3", "space_group": "C2/m", "property": "dielectric response", "method": {"name": "r²SCAN perturbation theory for the field, and r²SCAN+rVV10 finite displacements for the vibrations, at 0 K", "program": "our DFT code", "known_error": "In our tests against measurements, in r²SCAN, electronic permittivities over 5, in transition metals' compounds, were typically 16% too high (12 crystals), and static ones under 20 in those compounds were 13% off (10, mostly measured at room temperature), but no tested crystal had 4f in the core without being an oxide."}, "notes": ["In our tests on crystals that have gaps under 1.5 eV and no Pb or Bi, the electronic permittivity was up to 40% off.", "The indices and the reflectance, at normal incidence, hold well below the gap and above the vibrations, and the polarisability is by Clausius and Mossotti's relation. A single permittivity is a mean over directions, and the single index and the reflectance follow from the mean electronic permittivity. The principal indices are listed lowest first, and the birefringence is their spread.", "Tensors have x along a and y in the plane of a and b, and a Born tensor is that of the atom at its site's listed position, with a row for each direction of the field. An element's sites are numbered in the structure's order.", "The listed frequencies are harmonic, at Γ and transverse, with each degenerate set given once. Stability away from Γ wasn't calculated.", "The remaining notes are on the crystal's structure and ground state.", "A real form can lie above another if it is made at high pressure or temperature. DFT can also misrank two forms, as r²SCAN puts rutile above anatase, and hcp Co above bcc.", "Tb is calculated as trivalent, with its 4f electrons held in the core, so their moment and levels are left out. Its PAW file is pslibrary's, regenerated with an added f projector that was set by agreement with VASP.", "r²SCAN+rVV10 puts Cu's and Ag's filled d levels too high, so such a compound's gap is typically 0.6 to 1.1 eV too narrow, and can close."], "caution": "Some of these results are doubtful; see the notes after them.", "structure": {"cell": {"a": 17.476, "b": 4.049, "c": 8.521, "beta": 102.96}, "sites": [["Ag", "4i", 0.0196, 0, 0.7099], ["Ba", "4i", 0.3649, 0, 0.929], ["Tb", "4i", 0.3364, 0, 0.4178], ["S", "2a", 0, 0, 0], ["S", "2d", 0, 0.5, 0.5], ["S", "4i", 0.1736, 0, 0.368], ["S", "4i", 0.1768, 0, 0.8058]], "relaxed_in": "r²SCAN+rVV10", "starting_structure": "a calculated one from the Materials Project"}, "values": {"static_permittivity": 15.6, "electronic_permittivity": 6.1, "ionic_permittivity": 9.46, "refractive_index": 2.47, "principal_refractive_indices": [2.448, 2.476, 2.487], "birefringence": 0.039, "reflectance_below_the_gap": 0.18, "electronic_polarisability_Å3_per_formula_unit": 22.1, "static_permittivity_tensor": [[15.7, 0, -0.2], [0, 18.5, 0], [-0.2, 0, 12.5]], "electronic_permittivity_tensor": [[6.05, 0, -0.07], [0, 6.19, 0], [-0.07, 0, 6.07]], "born_charges_e": [{"site": "Ag", "mean": 1.16, "tensor": [[1.03, 0, 0.02], [0, 1.06, 0], [-0.06, 0, 1.39]]}, {"site": "Ba", "mean": 2.75, "tensor": [[2.62, 0, 0.28], [0, 2.7, 0], [0.2, 0, 2.92]]}, {"site": "Tb", "mean": 3.86, "tensor": [[4.23, 0, -0.34], [0, 4.45, 0], [-0.05, 0, 2.89]]}, {"site": "S1", "mean": -2.38, "tensor": [[-2.59, 0, -0.05], [0, -2.21, 0], [-0.08, 0, -2.35]]}, {"site": "S2", "mean": -2.57, "tensor": [[-3.42, 0, -0.52], [0, -2.45, 0], [-0.44, 0, -1.83]]}, {"site": "S3", "mean": -2.67, "tensor": [[-2.66, 0, 0.18], [0, -2.91, 0], [0.03, 0, -2.44]]}, {"site": "S4", "mean": -2.62, "tensor": [[-2.22, 0, 0.14], [0, -2.98, 0], [0.13, 0, -2.66]]}], "infrared_active_frequencies_cm-1": [19, 47, 51, 66, 70, 119, 164, 166, 176, 186, 197, 205, 222, 223, 237, 255, 276, 297], "permittivity_that_each_adds": [0.97, 0.17, 0.12, 0.02, 0.0, 0.53, 0.87, 2.08, 1.96, 0.2, 0.85, 0.81, 0.03, 0.76, 0.0, 0.0, 0.07, 0.02], "other_optical_frequencies_cm-1": [47, 52, 59, 67, 89, 92, 109, 124, 138, 202, 203, 228, 232, 237, 285], "highest_polar_longitudinal_frequency_cm-1": 303}, "ground_state": {"method": "r²SCAN+rVV10", "program": "our DFT code", "energy_above_hull_meV_per_atom": 21, "magnetic_order_without_4f_moments": "none"}, "notes_on_the_results": {"notes": ["The least direct gap is only 1.22 eV in r²SCAN+rVV10, whose gaps are usually too narrow, so the electronic permittivity and the figures that grow with it may be too large. In our tests r²SCAN's ε∞ was 7% above measurement in GaAs, but 29% in Cu₂O, whose band edge has d states.", "Of the 9.46 that the ions add to the mean permittivity, 2.08 comes from the vibration at 166 cm⁻¹ (kinetic energy 88% S), 1.96 from that at 176 cm⁻¹ (84% S) and 0.97 from that at 19 cm⁻¹ (76% Ag and 11% Tb). The polar vibrations' mean frequency, weighted by what each adds and taken over inverse squares, is 56 cm⁻¹.", "The lowest optical vibration's kinetic energy is 76% Ag and 11% Tb, and the highest one's 99% S.", "The lowest frequency is too near zero to tell whether the crystal would distort, since for such a vibration a real one under 20 cm⁻¹ can't be told from an imaginary one.", "The structure's symmetry forbids piezoelectricity.", "The remaining notes are on the crystal's structure and ground state.", "The crystal lies 21 meV per atom above another structure of this formula, one from OQMD in space group Cmcm."]}, "run_times": {"this_property": ["Our DFT code, r²SCAN+rVV10 finite-difference Γ-point phonons with their ground state (12 atoms, 96 k-points): 9.7 min on 16 vCPUs (AMD EPYC).", "Our DFT code, r²SCAN DFPT permittivity and Born charges with their ground state (12 atoms, 96 k-points, 1,024-point k-mesh for the field's response in a reduced basis, 1,600-point k-mesh for the sum of the electric susceptibility): 12 min on 16 vCPUs (AMD EPYC).", "Together these used 5.7 vCPU-hours."]}}